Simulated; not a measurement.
{"formula": "W2Rh", "space_group": "I4/mmm", "property": "orbital make-up of the electronic states", "method": {"name": "r²SCAN, with Löwdin's projections of the states", "program": "our DFT code", "known_error": "In our tests on 61 crystals, our DFT code and VASP agreed within 0.05 eV on a centre and 1 point on a share nine times in ten, but another choice of orbitals often changes a share by 10 to 60% of itself, and typically moves a centre by 0.1 eV, or by 0.3 for an early metal's d and 0.7 for a metal's p."}, "notes": ["Our DFT code projects the states on free atoms' orbitals, made orthogonal by Löwdin's method, and our own script averages over energy, so counts and shares are approximate.", "A shell's centre is the mean energy of the middle 80% of its filled states, over all its element's atoms, and its marks are the means around their 10% and 90% points. Its count includes its share of the bonds, so a formally empty shell has one too.", "Energies are from the Fermi level, and states are counted down to −12 eV, or −17 for W 5d. A shell may have gaps between its marks, so its centre is a mean and needn't be a level. Weight in a distant band can pull a mark far out, and the centre too.", "Densities of states are of both spins, and are converged to about 5%, except beside narrow peaks and in dips. Those at the Fermi level are averaged over about 0.1 eV, so beside a steep edge they take in its tail.", "The rest of the states lies in shells that aren't named, such as most elements' outer s, or in no orbital, as between the atoms. Most metals' empty p shells aren't projected on, so their neighbours' counts and shares take in part of that weight.", "These states are calculated without spin–orbit coupling, which would split W 5d."], "structure": {"cell": {"a": 2.718, "c": 12.275}, "sites": [["W", "4e", 0, 0, 0.3406], ["Rh", "2a", 0, 0, 0]], "relaxed_in": "r²SCAN", "starting_structure": "a calculated one from the Alexandria database"}, "values": {"filled_shells": {"W 5d": {"electrons_per_atom": 4.9, "centre_eV": -2.96, "lower_mark_eV": -5.5, "upper_mark_eV": -0.8}, "Rh 4d": {"electrons_per_atom": 8.2, "centre_eV": -3.28, "lower_mark_eV": -5.5, "upper_mark_eV": -1.1}}, "states_at_the_fermi_level_per_eV_per_atom": 0.35, "mean_states_per_eV_per_atom_in_ranges_from_the_fermi_level": {"−1.5 to 0 eV": 0.83, "−0.3 to 0 eV": 0.47, "0 to 0.3 eV": 0.3, "0 to 1.5 eV": 0.69}, "shares_at_the_fermi_level_percent": {"W 5d": 59, "Rh 4d": 23, "the rest": 18}, "states_at_the_fermi_level_per_eV_per_atom_of_its_element": {"W 5d": 0.31, "Rh 4d": 0.24}}, "ground_state": {"method": "r²SCAN", "program": "our DFT code", "energy_above_hull_meV_per_atom": 110, "magnetic_order": "none"}, "notes_on_the_results": {"notes": ["Within 1.5 eV of the Fermi level the density of states, per eV and atom and averaged over about 0.1 eV, is highest (1.22) at the lower end of that range. Within 1.5 eV of the Fermi level it is lowest (0.29) at +0.30 eV."]}, "run_times": {"this_property": ["Our DFT code, r²SCAN single point with density of states (3 atoms, 13×13×13 k-mesh, 25×25×25 k-mesh for the density of states): 30 s on 4 vCPUs (AMD EPYC)."]}}